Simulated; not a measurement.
{"formula": "SrCa2Po3", "space_group": "Immm", "property": "relaxed structure and formation energy", "method": {"name": "r²SCAN+rVV10", "program": "our DFT code", "known_error": "On compounds with a large volume per atom in our tests, it missed measured formation enthalpies by 0.06 eV per atom and volumes by 1.7% on average."}, "notes": ["A learned potential took the relaxation's first steps, and DFT finished it. No distortion of lower symmetry was looked for, except any that an order of spins or orbitals brings, so the crystal may be unstable against one.", "The values with spin–orbit coupling rest on a further run, with no atom moved. All the others leave it out. In our tests on six compounds, our DFT code and VASP differed by 0.01 eV per atom on average in the coupling's effect on the formation energy.", "The hull is built from a list of measured and predicted phases of these elements, in the same method. Most of those were relaxed by a learned potential and then loosely by DFT, which in a few left the potential's cell as it was.", "Without spin–orbit coupling, which lowers free atoms of Tl, Pb, Bi and Po, the cohesive energy is too high.", "The density takes Po's mass number as 209.", "A label such as Po1 counts that element's sites, in the structure's order.", "Our list of phases has no other structure of this formula, so none was compared.", "Nearly all the compounds of Po from which the hull is built are copies of like elements' compounds, so a missing competing phase is likelier than usual.", "Polonium has no stable isotope, so this crystal is radioactive.", "Without spin–orbit coupling, the gap in r²SCAN+rVV10 of a compound of Pb, Bi or Po can be far wider than the real one, as it is in PbTe and Bi₂Te₃.", "With spin–orbit coupling a gap in r²SCAN+rVV10 is usually too narrow, so it needn't be nearer the real one than the gap without."], "values": {"formation_energy_eV_per_atom": -1.667, "energy_above_hull_meV_per_atom": 9, "cohesive_energy_eV_per_atom": 3.95, "band_gap_eV": 1.77, "gap_is_direct": false, "least_direct_gap_eV": 2.38, "density_g_per_cm3": 6.1, "volume_Å3_per_atom": 36.06, "magnetic_order": "none", "formation_energy_with_spin_orbit_eV_per_atom": -1.555, "band_gap_with_spin_orbit_eV": 1.0, "least_direct_gap_with_spin_orbit_eV": 1.64, "dimensions_of_bonding": 3, "is_polar": false, "nearest_neighbours_Å": {"Ca–Po": 3.24, "Sr–Po": 3.31}, "neighbours": {"Sr": "6 Po (2 at 3.31 and 4 at 3.37 Å) [octahedron]", "Ca": "6 Po (2 at 3.24, 2 at 3.29 and 2 at 3.31 Å) [octahedron]", "Po1": "4 Ca at 3.29 Å and 2 Sr at 3.31 Å", "Po2": "4 Ca (2 at 3.24 and 2 at 3.31 Å) and 2 Sr at 3.37 Å"}, "lowest_mixture_of_other_formulas": [{"formula": "CaPo", "space_group": "Fm-3m", "share_of_atoms": 0.667, "formation_energy_eV_per_atom": -1.632, "structure_is_by_analogy": true}, {"formula": "SrPo", "space_group": "Fm-3m", "share_of_atoms": 0.333, "formation_energy_eV_per_atom": -1.764}], "energy_above_that_mixture_meV_per_atom": 9}, "structure": {"cell": {"a": 4.665, "b": 6.622, "c": 14.008}, "sites": [["Sr", "2a", 0, 0, 0], ["Ca", "4i", 0, 0, 0.3345], ["Po", "2d", 0.5, 0, 0.5], ["Po", "4j", 0.5, 0, 0.1737]], "relaxed_in": "r²SCAN+rVV10", "before_relaxation": {"source": "a guess, made by putting other elements into another crystal's structure, with its cell estimated from like compounds, by learned potentials and a fit to DFT's volumes", "space_group": "Immm", "cell": {"a": 4.688, "b": 6.657, "c": 14.079}, "sites": [["Sr", "2a", 0, 0, 0], ["Ca", "4i", 0, 0, 0.3339], ["Po", "2d", 0.5, 0, 0.5], ["Po", "4j", 0.5, 0, 0.1729]]}}, "notes_on_the_results": {"notes": ["The formation energy is relative to fcc Sr (ferromagnetic in r²SCAN+rVV10, unlike the real metal; the moments lower that metal by about 8 meV per Sr atom), fcc Ca and simple cubic Po.", "The relaxed crystal is itself among the listed phases, one built by analogy with a form of SrCa₂Te₃.", "No moments survive from a start with parallel spins.", "The band gap is indirect, from Γ to the zone-boundary point k = (0, 0, 1). The least direct gap lies at Γ. Here k is in the reciprocal axes of the conventional cell."]}, "run_times": {"relaxation_and_ground_state": ["The learned potential PET-MAD, first guess at the structure, which DFT may not use (6 atoms): 13 s on 4 vCPUs (AMD EPYC).", "Our DFT code, r²SCAN+rVV10 single point, 2 runs (6 atoms): 20 s (24 k-points) and 70 s (48 k-points, spin-polarised) on 4 vCPUs (Intel Xeon).", "Our DFT code, r²SCAN+rVV10 relaxation (6 atoms, 48 k-points, 9 steps): 1.9 min on 4 vCPUs (Intel Xeon).", "Our DFT code, r²SCAN+rVV10 relaxation (6 atoms, 200 k-points, 6 steps): 48 s on 16 vCPUs (Intel Xeon).", "Our DFT code, r²SCAN+rVV10 single point with band energies, 3 runs (6 atoms, 48 k-points): from 14 s (bands at 31 k-points) to 28 s (bands at 11 k-points) on 4 vCPUs (Intel Xeon), summing to 63 s.", "Our DFT code, r²SCAN+rVV10+SOC single point with band energies (6 atoms, 24 k-points, bands at 10 k-points): 1.8 min on 4 vCPUs (Intel Xeon).", "Our DFT code, r²SCAN+rVV10+SOC single point with band energies (6 atoms, 24 k-points, with a search for the band edges over many further k-points): 3.0 min on 16 vCPUs (Intel Xeon).", "Together these used 86 vCPU-minutes."]}}